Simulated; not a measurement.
{"formula": "Cu2(SO4)3", "space_group": "R-3", "property": "band gap", "method": {"name": "HSE06, without phonons or spin–orbit coupling", "program": "dft", "known_error": "In our tests on nine magnetic oxides of copper, HSE06's gap was always wider than the measured one, by 1.4 eV on average."}, "notes": ["The least direct gap is taken within one spin.", "HSE06's band edges were sought on its k-mesh, at points where the ground state's bands lie at or near their edges, and where its own levels pointed to a narrower gap. So a place that symmetry doesn't fix is usually taken from those bands, and is only rough.", "Coordinates of k are in the reciprocal axes of the conventional cell.", "The remaining notes are on the crystal's structure and ground state.", "r²SCAN can choose the wrong magnetic order, or give one to a crystal that really has none."], "caution": "The crystal's structure or ground state is in some doubt; see the notes after the results.", "structure": {"cell": {"a": 8.036, "c": 22.138}, "sites": [["Cu", "6c", 0, 0, 0.1449], ["Cu", "6c", 0, 0, 0.3448], ["S", "18f", 0, 0.2918, 0.2504], ["O", "18f", 0.0115, 0.2149, 0.1912], ["O", "18f", 0.0499, 0.8361, 0.0884], ["O", "18f", 0.0933, 0.8628, 0.3985], ["O", "18f", 0.0959, 0.8632, 0.7038]], "relaxed_in": "r²SCAN", "starting_structure": "a calculated one from the Materials Project"}, "values": {"band_gap_eV": 1.62, "gap_type": "indirect", "valence_top_at": "zone-boundary point k = (0, 0, 1.5)", "conduction_bottom_at": "zone-boundary point k = (0, 0.5, 1)", "least_direct_gap_eV": 1.72, "least_direct_gap_at": "near k = (0.02, 0.46, 0.23)"}, "ground_state": {"method": "r²SCAN", "program": "dft", "energy_above_hull_meV_per_atom": 38, "band_gap_eV": 0.69, "magnetic_order": "ferromagnetic"}, "notes_on_the_results": {"notes": ["Both edges belong to the minority spin.", "The remaining notes are on the crystal's structure and ground state.", "Learned potentials relaxed some other structures of this formula and put them higher, and DFT didn't calculate them, so one may still be lower."]}, "run_times": {"this_property": ["HSE06 single point with band energies (34 atoms, 25 k-points, bands at 6 k-points, spin-polarised): 2.4 min on 16 vCPUs (AMD EPYC)."]}}